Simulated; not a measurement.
{"formula": "Sr3B6O11F2", "space_group": "P2_1", "property": "point defect", "of": {"defect": "F vacancy", "site": ["F", "2a", 0.3357, 0.4404, 0.9021]}, "method": {"name": "DD-RSH-CAM supercell at one k-point, with the atoms held where r²SCAN left them after a search in PBEsol, and corrected for its size", "program": "VASP 6.6.1, with our DFT code for the band gap and the permittivities, and pydefect 0.10.1 for the correction", "known_error": "Seven anion vacancies' levels were 0.2 eV from measured ones on average."}, "notes": ["Charges from +1 to −3 were calculated, in a supercell of 88 atoms whose images lie 10.2 Å apart. There, at one mean-value k-point, away from Γ, VASP relaxed twelve defect structures with PBEsol, and then, with r²SCAN, the best at each charge that the defect held. A relaxation stops, often at its first step in the second functional, once it is predicted to gain under 4 meV more in the first or 8 meV in the second, and that gain is counted. One that runs out of steps may have up to 50 meV left. The size correction (after Kumagai and Oba) uses a static permittivity of 7.3 to 8.6 by axis. Of two sites it is on the one that is lowest at a charge of +1, by 0.15 eV in PBEsol. Its other charges were started only there, and on another site its levels may differ.", "The remaining notes are on the crystal's structure and ground state.", "The gap in r²SCAN is typically 20 to 30% too narrow, by our tests."], "caution": "Some of these results are doubtful; see the notes after them.", "structure": {"cell": {"a": 6.386, "b": 8.251, "c": 9.391, "beta": 101.55}, "sites": [["Sr", "2a", 0.0192, 0, 0.2369], ["Sr", "2a", 0.4354, 0.6391, 0.4683], ["Sr", "2a", 0.4536, 0.1555, 0.9474], ["B", "2a", 0.0094, 0.3154, 0.4439], ["B", "2a", 0.0698, 0.6382, 0.1436], ["B", "2a", 0.1044, 0.8607, 0.9369], ["B", "2a", 0.1078, 0.0988, 0.6272], ["B", "2a", 0.27, 0.3782, 0.2101], ["B", "2a", 0.3289, 0.8543, 0.7334], ["O", "2a", 0.0135, 0.1935, 0.7277], ["O", "2a", 0.0518, 0.4772, 0.4487], ["O", "2a", 0.0779, 0.0367, 0.9571], ["O", "2a", 0.0881, 0.292, 0.1628], ["O", "2a", 0.136, 0.7843, 0.079], ["O", "2a", 0.1622, 0.2111, 0.5148], ["O", "2a", 0.1809, 0.7518, 0.6281], ["O", "2a", 0.2726, 0.5435, 0.2003], ["O", "2a", 0.2959, 0.8265, 0.8785], ["O", "2a", 0.3075, 0.0237, 0.692], ["O", "2a", 0.4518, 0.295, 0.2727], ["F", "2a", 0.3357, 0.4404, 0.9021], ["F", "2a", 0.3722, 0.9209, 0.3884]], "relaxed_in": "r²SCAN", "starting_structure": "a measured one from the Crystallography Open Database"}, "values": {"host_band_gap_eV": 9.82, "stable_charges": [1, 0, -1], "further_charges_may_be_stable": true, "transition_levels": [{"charges": "+1/0", "above_valence_band_eV": 6.84, "below_conduction_band_eV": 2.98}, {"charges": "0/-1", "above_valence_band_eV": 8.2, "below_conduction_band_eV": 1.62}]}, "ground_state": {"method": "r²SCAN", "program": "our DFT code", "energy_above_hull_meV_per_atom": 0, "magnetic_order": "none"}, "notes_on_the_results": {"notes": ["VASP then ran DD-RSH-CAM on five of the defect's structures and on the perfect cell, with the atoms held. Those are the states that were stable in r²SCAN or might become so, and the hybrid hasn't tested any other charge. The valence-band top is the perfect cell's highest level, moved by r²SCAN's step from its k-point to the true top, and the gap of 9.8 eV is DD-RSH-CAM's by our DFT code. DD-RSH-CAM's share of exact exchange falls from 100% at short range to 38% at long range, which is the inverse of the crystal's electronic permittivity, and is half way between at 0.3 Å.", "The study in r²SCAN has these doubts. A charge more negative than −1 would be unusual for this defect, and isn't counted. Whether a charge more negative than −1 is stable isn't known, since that turns on an energy that this method can't give. The hybrid ran only on its structures, so a level beside a charge of −2 isn't settled here either.", "As the Fermi level rises through the gap, the defect's charge seems to go from +1 to 0, then −1, then −2, then −3. (+1/0) lies 6.84 eV above the valence-band top and 2.98 eV below the conduction-band bottom. (0/−1) lies 8.20 eV above the valence-band top and 1.62 eV below the conduction-band bottom. (−1/−2) isn't settled, and came out 8.71 eV above the valence-band top and 1.12 eV below the conduction-band bottom. (−2/−3) isn't settled, and came out 9.69 eV above the valence-band top and 0.13 eV below the conduction-band bottom.", "Counting from the valence-band top, the study from r²SCAN's energies, in HSE06's gap of 7.2 eV, has (+1/0) at 5.10 eV; (0/−1) at 6.14 eV; (−1/−2) at 6.86 eV. That puts (+1/0) 2.14 eV, (0/−1) 1.10 eV and (−1/−2) 0.38 eV below HSE06's conduction-band bottom. Not all of that study's levels are settled.", "At a charge of +1, its 3 nearest Sr (at first 2.43 to 2.49 Å away) move about 0.3 Å outwards, and its nearest O (at first 2.95 Å away) moves about 0.1 Å inwards. At a charge of 0, with one unpaired electron and 62% of the atoms' spin on three Sr, its 3 nearest Sr (at first 2.43 to 2.49 Å away) move about 0.1 Å outwards, and its nearest O (at first 2.95 Å away) moves by under 0.05 Å on average. At a charge of −1, its 3 nearest Sr (at first 2.43 to 2.49 Å away) move about 0.05 Å outwards, and its nearest O (at first 2.95 Å away) moves about 0.1 Å outwards. At a charge of −2, with one unpaired electron and 66% of the atoms' spin on one B and three Sr, its 3 nearest Sr (at first 2.43 to 2.49 Å away) move about 0.1 Å inwards, and its nearest O (at first 2.95 Å away) moves about 0.1 Å outwards. At a charge of −3, its 3 nearest Sr (at first 2.43 to 2.49 Å away) move about 0.2 Å inwards, and its nearest O (at first 2.95 Å away) moves about 0.1 Å outwards.", "That near the conduction-band bottom, and at so high a charge, (−2/−3) may not lie in the gap at all, given the error of the correction for the cell's size. At a charge of −2 or −3 the defect has more electrons than its kind usually holds. The extra electrons may be trapped on the host's atoms beside it, and no run shows whether they would be lower if trapped far away.", "In the study in r²SCAN, the last electron at a charge of −1 is bound hardly more deeply, if at all, than one that traps itself in the perfect crystal, which gains perhaps 1.57 eV with its self-interaction avoided. So it may belong or pass to the host, and that charge may not be stable. In our tests on nine oxides of Zn, Cd or main-group metals, DD-RSH-CAM's gap was always wider than the measured one, by 0.7 eV on average. So this gap may be too wide, and levels may lie nearer one edge or both than is given."]}, "run_times": {"this_property": ["Our DFT code, r²SCAN DFPT permittivity and Born charges with their ground state (44 atoms, 24 k-points, further k-points of its own for the field's response): 38 s on 16 vCPUs (AMD EPYC).", "Our DFT code, RPA@r²SCAN dielectric matrix at one q-point with its ground state (44 atoms, 2 k-points, 2,022 empty bands, 150 eV screening cutoff): 2.1 min on 16 vCPUs (Intel Xeon).", "Our DFT code, DD-RSH-CAM single point (44 atoms, 12 k-points): 2.1 min on 16 vCPUs (Intel Xeon).", "Our DFT code, r²SCAN single point (44 atoms, 24 k-points): 37 s on 4 vCPUs (Intel Xeon 6975P-C).", "Our DFT code, HSE06 single point (44 atoms, 12 k-points): 64 s on 16 vCPUs (AMD EPYC).", "Our DFT code, r²SCAN single point with band energies (44 atoms, 36 k-points, bands at 4 k-points): 10 s on 16 vCPUs (AMD EPYC).", "Our DFT code, r²SCAN DFPT Γ-point phonons, permittivity and Born charges with their ground state (44 atoms, 24 k-points, further k-points of its own for the field's response): 3.6 min on 16 vCPUs (AMD EPYC).", "pydefect, finite-size charge corrections, 17 runs: 1 to 3 s each on 4 vCPUs, summing to 36 s.", "Its runs, timed or not, include those on the perfect crystal, and the semilocal search for the defect's structures."]}}